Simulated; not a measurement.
{"formula": "BaCo4Sb2O12", "space_group": "I4/m", "property": "electric field gradients and quadrupole couplings", "method": {"name": "r²SCAN+U (U = 2.3 eV on Co)", "program": "dft", "known_error": "In our tests on 74 crystals, none a known magnet or with a U, 83 quadrupole couplings lay typically 10% from the measured ones, but small ones can be far off, and in four salts with nearly degenerate d orbitals Fe's Mössbauer splittings were mostly 1.6 to 3 times too large."}, "notes": ["The gradients are for atoms at rest. Vzz is the tensor's principal value of largest size. A coupling is the size of eQVzz/h, for the isotope's tabulated quadrupole moment Q (Stone, IAEA, INDC(NDS)-0833, 2021). A site's number counts its element's sites in the structure's order.", "Spin–orbit coupling is left out, which can move the gradients at and beside Sb. In our tests it moved some heavy elements' by next to nothing, and Bi's in Bi₂Se₃ by over half.", "The remaining notes are on the crystal's structure and ground state.", "In a compound of low-spin Fe, Co or Ni without moments, the gap in r²SCAN+U can be too wide as well as too narrow."], "caution": "Some of these results are doubtful; see the notes after them.", "values": {"sites": {"Ba": {"Vzz_1e21_V_per_m2": 15.9, "asymmetry": 0.0, "isotope": "137Ba", "quadrupole_coupling_size_MHz": 90.7, "highest_NQR_line_MHz": 45.3}, "Co": {"Vzz_1e21_V_per_m2": 2.15, "asymmetry": 0.92, "isotope": "59Co", "quadrupole_coupling_size_MHz": 21.8, "highest_NQR_line_MHz": 4.25}, "Sb": {"Vzz_1e21_V_per_m2": -5.3, "asymmetry": 0.96, "Vzz_axis": "along c", "isotope": "121Sb", "quadrupole_coupling_size_MHz": 69.6, "highest_NQR_line_MHz": 18.5}, "O1": {"Vzz_1e21_V_per_m2": -3.58, "asymmetry": 0.16, "isotope": "17O", "quadrupole_coupling_size_MHz": 2.22, "highest_NQR_line_MHz": 0.662}, "O2": {"Vzz_1e21_V_per_m2": -12.3, "asymmetry": 0.49, "isotope": "17O", "quadrupole_coupling_size_MHz": 7.58, "highest_NQR_line_MHz": 2.18}, "O3": {"Vzz_1e21_V_per_m2": -12.3, "asymmetry": 0.17, "isotope": "17O", "quadrupole_coupling_size_MHz": 7.61, "highest_NQR_line_MHz": 2.27}, "O4": {"Vzz_1e21_V_per_m2": -4.65, "asymmetry": 0.48, "isotope": "17O", "quadrupole_coupling_size_MHz": 2.88, "highest_NQR_line_MHz": 0.83}}}, "structure": {"cell": {"a": 9.834, "c": 8.823}, "sites": [["Ba", "4e", 0, 0, 0.2115], ["Co", "16i", 0.1522, 0.3292, 0.1662], ["Sb", "8h", 0.1601, 0.6463, 0], ["O", "8h", 0.1486, 0.1983, 0], ["O", "8h", 0.1594, 0.4492, 0], ["O", "16i", 0.0402, 0.6708, 0.1741], ["O", "16i", 0.1554, 0.2006, 0.332]], "relaxed_in": "r²SCAN+U (U = 2.3 eV on Co)", "starting_structure": "a guess, made by putting other elements into another crystal's structure, and relaxing or resizing it with learned potentials"}, "ground_state": {"method": "r²SCAN+U", "program": "dft", "energy_above_hull_meV_per_atom": 7, "magnetic_order": "none"}, "notes_on_the_results": {"notes": ["By Löwdin's projections, Sb's p orbital along the axis of Vzz holds 0.59 electrons, and the two across it 0.58 each on average. These counts move charge from anions to cations, so they compare only between sites with like neighbours, and to about 0.03 electron. In our tests an imbalance of under 0.2 electron followed the gradient poorly.", "Where the asymmetry is near 1, Vzz's sign and axis say little."]}, "run_times": {"this_property": ["r²SCAN+U single point with electric field gradients (38 atoms, 96 k-points): 26 s on 16 vCPUs (AMD EPYC).", "r²SCAN+U single point (38 atoms, 96 k-points): 27 s on 16 vCPUs (AMD EPYC).", "Together these used 14 vCPU-minutes."]}}